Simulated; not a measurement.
{"formula": "Si", "crystal": "Si", "space_group": "Fd-3m", "property": "how much a point defect lowers the lattice thermal conductivity", "of": {"defect": "Ta between the atoms", "charge": 2, "unpaired_electrons": 3, "masses_amu": {"Ta": 180.9}, "1e20_per_cm3_as_percent_of_the_atoms": 0.2}, "series": ["Defects between the atoms in Si, at a charge of +2, as scatterers of heat", "Ta between the atoms in Si, at each charge, as a scatterer of heat", "Ta between the atoms in different crystals, at a charge of +2, as a scatterer of heat"], "method": {"programs": "VASP 6.6.1 for the forces, phono3py 4.13 for three-phonon scattering and the Boltzmann equation, FourPhonon 1.3 for four-phonon scattering, and our own scripts for the sum over the three lowest branches, isotope scattering (by Tamura's formula), relaxations, force constants and T-matrix", "steps": ["The defect's spin and starting structure were taken from a separate search of ours in VASP, among several structures. By that search's energies in r²SCAN, set against HSE06's band edges, this is its stable charge for Fermi levels from 0 to 0.35 eV above the valence-band top, in a gap of 1.14 eV.", "It was relaxed in r²SCAN in supercells of 64 and 216 sites, and from r²SCAN's structure in HSE06 and in PBEsol in 64, each at that method's own lattice constants, in a uniform background charge, with its spin held. Since one k-point can distort a defect in the small supercell, r²SCAN relaxed it there with 4 symmetric ones, and the force that one alone then leaves was taken out of the other two methods' relaxations. Its distances and stretching constants are given for the large supercell in r²SCAN, and for the small one in the other two. ", "In each of those, force constants were calculated for the guest and its first neighbours, and for any far-moved or spin-bearing atoms and their neighbours, by moves of ±0.02 Å, with symmetry used for equivalent atoms. HSE06 and PBEsol take the change from the small supercell to the large one from r²SCAN. Further out, to about 11 Å, the change in the force constants comes from the defect's strain and the pure crystal's third-order constants.", "Each phonon's rate of scattering is the T-matrix's, which holds to all orders for one defect in an endless crystal (after Mingo and others, 2010). It's averaged over the defect's orientations, multiplied by the concentration, and added to the phonon's other rates. A rate that is given for a frequency is a weighted mean over the phonons within about 12% of it, each scaled to it as the fourth power (or within about 20% and as the square, for the pure crystal's). So near a sharp resonance it can be far from the rate at that very frequency. Mass and bonds interfere, so their separate parts don't add up to the whole. A resonance here is a frequency at which one scattering channel's phase shift rises through an odd multiple of π/2, where that channel scatters as strongly as it can. It may be sharp or very broad, and is counted only if the shift goes on by at least 0.1π before it falls back. The shifts are found with the crystal's spectrum smoothed over about 0.2% of its highest frequency, so a resonance that needs a sharper feature of that spectrum, such as a flat band's edge, isn't counted. In 200 tests on coarser grids of frequencies and wavevectors, 96% gave the same result within 3%. In the others the lowest resonance moved by up to 60%, or was found on only one grid.", "The pure crystal was relaxed in each method, at 0 K and with no thermal expansion. HSE06's was relaxed in r²SCAN with the hybrid's change in the forces and stress added, as found in a supercell of 64 atoms.", "Its harmonic force constants come from moving each atom by ±0.02 Å, in r²SCAN in a supercell of 216 atoms. HSE06's and PBEsol's are those, plus the method's own difference from r²SCAN in 64 atoms. Each supercell has one k-point, away from Γ, and a cutoff of 420 eV.", "Its third- and fourth-order constants were fitted to the forces in small, randomly shaken supercells, in r²SCAN and in PBEsol. HSE06 has no fit of its own. It takes r²SCAN's, with the third order multiplied by 1.02, the ratio of the two methods' cubic forces in one shaken supercell.", "The conductivity is the lattice's alone, with three-phonon, four-phonon and natural isotope scattering, and is a mean over directions unless one is named. Relaxation times were summed over a mesh of 29,791 wavevectors, except in the three lowest branches, which our own script summed over 6,000 distinct ones that crowd towards Γ. There the three- and four-phonon rates are interpolated, with the three-phonon ones near Γ calculated on meshes two and four times as fine. For longer waves than were calculated, both are taken to fall as the square of the frequency. What the full solution of the Boltzmann equation adds to the relaxation times' result was taken from a mesh of 9,261 wavevectors, and the tunnelling between branches was added."], "known_error": "This method missed our pass mark against measurements at 300 K. For 11 impurities that give few free carriers, r²SCAN's added thermal resistivity is typically off by a factor of 1.6, either way, where the mark was 1.5. The worst three are off by 2.5 to 3, and the conductivity itself typically by 22%. Of 21 pairs of their samples that differ clearly, 15 are in the right order. A twelfth impurity gave no result. No interstitial is in that check. It's much worse for dopants that give free carriers. For five in Si, 3C-SiC and GaN, the measured added resistivity is typically four times r²SCAN's, and can be far more, probably because the carriers' own scattering is left out. So these values aren't those of a crystal with that many free carriers. The change in the force constants is cut off beyond the nearest atoms, in every method alike. Against r²SCAN's own forces for a frozen sound wave, on ten dopants, that put the bonds' part of the scattering off by about 10% in the middle of the acoustic band, and by a typical factor of 1.5 (2.7 at worst) at the lowest frequencies tested, either way. Against published calculations of 12 defects, r²SCAN's added resistivity is within 40% for nine. For three shallow dopants it's about two to four times smaller than theirs, which we haven't explained."}, "results": {"r²SCAN": {"mean_conductivity_at_300_K_without_free_carriers_W_per_m_K": {"pure": 159, "1e17 per cm³": 158, "1e18 per cm³": 148, "1e19 per cm³": 108, "1e20 per cm³": 44.0, "1e21 per cm³": 11.5}, "defects_per_cm3_that_lower_it_by": {"a tenth": 1.7e+18, "half": 2.7e+19}, "with_1e20_defects_per_cm3": {"fall_at_300_K_percent": 72, "added_thermal_resistivity_at_300_K_m_K_per_kW": 16, "conductivity_at_300_K_with_part_of_the_scattering_W_per_m_K": {"the change of the bonds alone, as if the guest had no mass": 104}, "other_conductivities_W_per_m_K": {"at 200 K": {"pure": 285, "with_defects": 56.4}, "at 400 K": {"pure": 110, "with_defects": 37.3}, "at 600 K": {"pure": 67.1, "with_defects": 28.9}, "with boundaries that limit free paths to 20 nm, at 300 K": {"pure": 17.9, "with_defects": 11.1}, "with boundaries that limit free paths to 100 nm, at 300 K": {"pure": 46.2, "with_defects": 18.3}, "with boundaries that limit free paths to 1000 nm, at 300 K": {"pure": 95.0, "with_defects": 25.5}}, "below_which_half_of_the_heat_is_carried_by_relaxation_times_at_300_K": {"frequency_THz": {"pure": 3.1}, "free_path_nm": {"pure": 370}}, "mean_scattering_rates_of_phonons_at_300_K_per_ns": {"1 THz": {"by_the_defects": 1.3, "by_their_bonds_alone": 0.017, "in_the_pure_crystal": 0.95}, "1.5 THz": {"by_the_defects": 9.1, "by_their_bonds_alone": 0.1, "in_the_pure_crystal": 2.5}, "2 THz": {"by_the_defects": 48, "by_their_bonds_alone": 0.4, "in_the_pure_crystal": 5.5}, "3 THz": {"by_the_defects": 330, "by_their_bonds_alone": 5.6, "in_the_pure_crystal": 14}, "4 THz": {"by_the_defects": 170, "by_their_bonds_alone": 81, "in_the_pure_crystal": 41}, "6 THz": {"by_the_defects": 180, "by_their_bonds_alone": 160, "in_the_pure_crystal": 53}}}, "lowest_resonance": {"frequency_THz": 5.3}, "the_guest's_neighbours": [{"to": "4 Si", "distance_Å": 2.49, "stretching_constant_eV_per_Å2": 7.7}, {"to": "6 Si", "distance_Å": 2.79, "stretching_constant_eV_per_Å2": 3.1}], "principal_stiffnesses_against_moving_that_atom_alone_eV_per_Å2": {"Ta": [15.7, 15.7, 15.7]}}, "HSE06": {"mean_conductivity_at_300_K_without_free_carriers_W_per_m_K": {"pure": 167, "1e17 per cm³": 166, "1e18 per cm³": 156, "1e19 per cm³": 112, "1e20 per cm³": 45.4, "1e21 per cm³": 11.8}, "defects_per_cm3_that_lower_it_by": {"a tenth": 1.6e+18, "half": 2.6e+19}, "with_1e20_defects_per_cm3": {"fall_at_300_K_percent": 73, "added_thermal_resistivity_at_300_K_m_K_per_kW": 16, "conductivity_at_300_K_with_part_of_the_scattering_W_per_m_K": {"the change of the bonds alone, as if the guest had no mass": 109}, "other_conductivities_W_per_m_K": {"at 200 K": {"pure": 302, "with_defects": 58.4}, "at 400 K": {"pure": 116, "with_defects": 38.5}, "at 600 K": {"pure": 70.9, "with_defects": 29.9}, "with boundaries that limit free paths to 20 nm, at 300 K": {"pure": 18.1, "with_defects": 11.1}, "with boundaries that limit free paths to 100 nm, at 300 K": {"pure": 46.6, "with_defects": 18.4}, "with boundaries that limit free paths to 1000 nm, at 300 K": {"pure": 97.0, "with_defects": 25.6}}, "below_which_half_of_the_heat_is_carried_by_relaxation_times_at_300_K": {"frequency_THz": {"pure": 3.0}, "free_path_nm": {"pure": 440}}, "mean_scattering_rates_of_phonons_at_300_K_per_ns": {"1 THz": {"by_the_defects": 1.3, "by_their_bonds_alone": 0.02, "in_the_pure_crystal": 0.88}, "1.5 THz": {"by_the_defects": 8.9, "by_their_bonds_alone": 0.11, "in_the_pure_crystal": 2.3}, "2 THz": {"by_the_defects": 45, "by_their_bonds_alone": 0.44, "in_the_pure_crystal": 5.0}, "3 THz": {"by_the_defects": 330, "by_their_bonds_alone": 6.4, "in_the_pure_crystal": 13}, "4 THz": {"by_the_defects": 180, "by_their_bonds_alone": 87, "in_the_pure_crystal": 39}, "6 THz": {"by_the_defects": 180, "by_their_bonds_alone": 170, "in_the_pure_crystal": 56}}}, "lowest_resonance": {"frequency_THz": 5.2}, "the_guest's_neighbours": [{"to": "4 Si", "distance_Å": 2.49, "stretching_constant_eV_per_Å2": 7.6}, {"to": "6 Si", "distance_Å": 2.77, "stretching_constant_eV_per_Å2": 3.4}], "principal_stiffnesses_against_moving_that_atom_alone_eV_per_Å2": {"Ta": [15.9, 15.9, 15.9]}}, "PBEsol": {"mean_conductivity_at_300_K_without_free_carriers_W_per_m_K": {"pure": 127, "1e17 per cm³": 126, "1e18 per cm³": 119, "1e19 per cm³": 87.9, "1e20 per cm³": 37.8, "1e21 per cm³": 10.3}, "defects_per_cm3_that_lower_it_by": {"a tenth": 1.8e+18, "half": 3e+19}, "with_1e20_defects_per_cm3": {"fall_at_300_K_percent": 70, "added_thermal_resistivity_at_300_K_m_K_per_kW": 19, "conductivity_at_300_K_with_part_of_the_scattering_W_per_m_K": {"the change of the bonds alone, as if the guest had no mass": 88.4}, "other_conductivities_W_per_m_K": {"at 200 K": {"pure": 231, "with_defects": 49.2}, "at 400 K": {"pure": 87.3, "with_defects": 31.5}, "at 600 K": {"pure": 52.9, "with_defects": 24.0}, "with boundaries that limit free paths to 20 nm, at 300 K": {"pure": 15.3, "with_defects": 9.58}, "with boundaries that limit free paths to 100 nm, at 300 K": {"pure": 36.2, "with_defects": 15.3}, "with boundaries that limit free paths to 1000 nm, at 300 K": {"pure": 73.1, "with_defects": 21.2}}, "below_which_half_of_the_heat_is_carried_by_relaxation_times_at_300_K": {"frequency_THz": {"pure": 2.6}, "free_path_nm": {"pure": 540}}, "mean_scattering_rates_of_phonons_at_300_K_per_ns": {"1 THz": {"by_the_defects": 1.7, "by_their_bonds_alone": 0.016, "in_the_pure_crystal": 1.1}, "1.5 THz": {"by_the_defects": 12, "by_their_bonds_alone": 0.11, "in_the_pure_crystal": 2.8}, "2 THz": {"by_the_defects": 65, "by_their_bonds_alone": 0.52, "in_the_pure_crystal": 6.3}, "3 THz": {"by_the_defects": 210, "by_their_bonds_alone": 33, "in_the_pure_crystal": 21}, "4 THz": {"by_the_defects": 160, "by_their_bonds_alone": 120, "in_the_pure_crystal": 66}, "6 THz": {"by_the_defects": 200, "by_their_bonds_alone": 190, "in_the_pure_crystal": 84}}}, "lowest_resonance": {"frequency_THz": 6.2}, "the_guest's_neighbours": [{"to": "4 Si", "distance_Å": 2.49, "stretching_constant_eV_per_Å2": 7.7}, {"to": "6 Si", "distance_Å": 2.77, "stretching_constant_eV_per_Å2": 3.1}], "principal_stiffnesses_against_moving_that_atom_alone_eV_per_Å2": {"Ta": [15.7, 15.7, 15.7]}}}, "agreement": "At 300 K, 1e20 of these defects per cm³ lower the mean conductivity by 72% in r²SCAN, 73% in HSE06 and 70% in PBEsol. So the methods agree closely on the added resistivity, whose largest value is 1.16 times the smallest. The lowest resonance is at 5.3 THz in r²SCAN, 5.2 THz in HSE06 and 6.2 THz in PBEsol.", "structure": {"host": {"cell_in_Å": {"r²SCAN": {"a": 5.44}, "HSE06": {"a": 5.432}, "PBEsol": {"a": 5.436}}, "sites_in_r²SCAN": [["Si", "8a", 0.125, 0.125, 0.125]], "origin_choice": 2, "starting_structure": "a measured one from the Crystallography Open Database"}, "the_guest's_place_in_r²SCAN_as_fractions_of_the_cell": [0.875, 0.375, 0.875], "nearby_atoms_in_r²SCAN_in_Å_from_the_guest_with_x_along_a_and_y_in_the_plane_of_a_and_b": [["Ta", 0.0, 0.0, 0.0], ["Si", 1.44, -1.44, 1.44], ["Si", 1.44, 1.44, -1.44], ["Si", -1.44, -1.44, -1.44], ["Si", -1.44, 1.44, 1.44], ["Si", 0.0, 0.0, 2.78], ["Si", 0.0, 2.78, 0.0], ["Si", -2.78, 0.0, 0.0], ["Si", 2.79, 0.0, 0.0], ["Si", 0.0, -2.79, 0.0], ["Si", 0.0, 0.0, -2.79]]}, "notes": {"on all the methods": ["These values are for this defect alone, spread at random, with no clusters or precipitates. The higher concentrations may be far more than the crystal can dissolve.", "A charged defect comes with free carriers or with other defects that balance its charge, and their own scattering is left out, as is any heat that carriers conduct. For a shallow dopant, the free carriers can scatter more than the dopant does.", "Scattering by the defect's spin, or by its hopping between equivalent distortions, is left out.", "Spin–orbit coupling is left out.", "In r²SCAN, the added resistivity at 1e20 per cm³ changes by 2.8% without the finest mesh of wavevectors, by relaxation times.", "The pure crystal's own force constants and scattering rates were calculated once beforehand, in 83 core-hours, which the runs below leave out.", "VASP prints its BRMIX warning once in a charged cell's first, rough run, since that starts from neutral atoms' density. That one is harmless."]}, "run_times": ["r²SCAN relaxation in VASP, 2 runs (65 to 217 atoms): 320 to 1,166 s each on 32 vCPUs (AMD EPYC).", "r²SCAN relaxation in VASP (65 atoms): 92 s on 16 vCPUs (AMD EPYC).", "r²SCAN force constants in VASP (65 atoms): 725 s on 16 vCPUs (Intel Xeon).", "the change in the force constants, and the supercell's stability, 4 runs: 1 to 4 s each on 4 vCPUs (AMD EPYC, Intel Xeon).", "r²SCAN force constants in VASP, 3 runs (217 atoms): 2,456 to 2,543 s each on 32 vCPUs (AMD EPYC).", "the T-matrix, and the Boltzmann equation in phono3py, 3 runs: 265 to 464 s each on 16 vCPUs (AMD EPYC, Intel Xeon).", "the scattering's phase shifts, for any resonances, 3 runs: 63 to 83 s each on 16 vCPUs (AMD EPYC).", "HSE06 relaxation in VASP (65 atoms): 545 s on 16 vCPUs (AMD EPYC).", "HSE06 single point, with the orbitals' phases, in VASP (65 atoms): 335 s on 16 vCPUs (AMD EPYC).", "HSE06 force constants in VASP, 3 runs (65 atoms): 982 to 1,915 s each on 16 vCPUs (AMD EPYC).", "PBEsol relaxation in VASP (65 atoms): 81 s on 16 vCPUs (AMD EPYC).", "PBEsol force constants in VASP (65 atoms): 653 s on 16 vCPUs (AMD EPYC)."]}